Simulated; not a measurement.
{"formula": "Ca2Au3Ga2", "space_group": "C2/m", "property": "relaxed structure and formation energy", "method": {"name": "r²SCAN", "program": "our DFT code", "known_error": "On alloys and other crystals with few anions or none in our tests, it missed measured formation enthalpies by 0.05 eV per atom and volumes by 1.5% on average. Its competing phases and elements may have used any of our builds. Put on one zero, their energies agreed within 0.13 meV per atom in nine of ten, but about one magnetic run in fifty ended in another state."}, "notes": ["A learned potential took the relaxation's first steps, and DFT finished it. No distortion of lower symmetry was looked for, except any that an order of spins or orbitals brings, so the crystal may be unstable against one.", "The values with spin–orbit coupling rest on a further run, with no atom moved. All the others leave it out. In our tests on six compounds, our DFT code and VASP differed by 0.01 eV per atom on average in the coupling's effect on the formation energy.", "The hull is built from a list of measured and predicted phases of these elements, in the same method. Most of those were relaxed by a learned potential and then loosely by DFT, which in a few left the potential's cell as it was.", "In our tests the cohesive energies of 22 transition metals missed by 0.4 eV per atom on average, and a compound carries its elements' errors in proportion.", "The states at the Fermi level are averaged over about 0.1 eV.", "A label such as Au1 counts that element's sites, in the structure's order.", "The formation energy is relative to fcc Ca, fcc Au and α-Ga."], "structure": {"cell": {"a": 10.923, "b": 4.091, "c": 7.25, "beta": 115.61}, "sites": [["Ca", "4i", 0.3709, 0, 0.2343], ["Au", "2a", 0, 0, 0], ["Au", "4i", 0.1162, 0, 0.4378], ["Ga", "4i", 0.3452, 0, 0.7727]], "relaxed_in": "r²SCAN", "before_relaxation": {"source": "a calculated one from the Alexandria database", "space_group": "C2/m", "cell": {"a": 10.918, "b": 4.147, "c": 7.32, "beta": 115.04}, "sites": [["Ca", "4i", 0.3706, 0, 0.2342], ["Au", "2a", 0, 0, 0], ["Au", "4i", 0.1165, 0, 0.4379], ["Ga", "4i", 0.3443, 0, 0.7763]]}}, "values": {"formation_energy_eV_per_atom": -0.634, "energy_above_hull_meV_per_atom": 89, "cohesive_energy_eV_per_atom": 3.51, "band_gap_eV": 0.0, "states_at_fermi_level_per_eV_per_atom": 0.45, "unenhanced_sommerfeld_coefficient_mJ_per_K2_per_mol_of_atoms": 1.06, "density_g_per_cm3": 9.21, "volume_Å3_per_atom": 20.87, "magnetic_order": "none", "formation_energy_with_spin_orbit_eV_per_atom": -0.646, "band_gap_with_spin_orbit_eV": 0.0, "states_at_fermi_level_with_spin_orbit_per_eV_per_atom": 0.45, "dimensions_of_bonding": 3, "is_polar": false, "nearest_neighbours_Å": {"Au–Ga": 2.63, "Ca–Au": 3.09}, "neighbours": {"Ca": "8 Au at 3.09 to 3.67 Å, 4 Ga (2 at 3.11, 1 at 3.12 and 1 at 3.24 Å) and 3 Ca (1 at 3.66 and 2 at 3.87 Å)", "Au1": "4 Ga at 2.71 Å, 2 Au at 2.86 Å and 6 Ca (4 at 3.34 and 2 at 3.65 Å)", "Au2": "3 Ga (1 at 2.63 and 2 at 2.69 Å), 2 Au at 2.86 and 3.04 Å and 4 Ca (2 at 3.09 and 2 at 3.18 Å)", "Ga": "5 Au (1 at 2.63, 2 at 2.69 and 2 at 2.71 Å) and 4 Ca (2 at 3.11, 1 at 3.12 and 1 at 3.24 Å)"}, "shortest_distances_of_other_pairs_Å": {"Ga–Ga": 3.56}, "lowest_mixture_of_other_formulas": [{"formula": "CaAu2Ga", "space_group": "Pnma", "share_of_atoms": 0.571, "formation_energy_eV_per_atom": -0.683, "structure_is_from": "OQMD"}, {"formula": "CaAuGa", "space_group": "Imm2", "share_of_atoms": 0.429, "formation_energy_eV_per_atom": -0.776, "structure_is_by_analogy": true}], "energy_above_that_mixture_meV_per_atom": 89}, "notes_on_the_results": {"notes": ["Another structure of this formula, one from Alexandria in space group Cmcm, lies 72 meV per atom below the crystal. That structure has a formation energy of −0.706 eV per atom and 21.4 Å³ per atom, and is listed with 14 atoms in its primitive cell. On its own mesh of k-points, that structure's gap is zero in r²SCAN.", "The CaAuGa in the mixture lies 7 meV per atom below a measured form, which is in space group Pnma (COD 1510615).", "No lower state came from starting with parallel or opposed spins."]}, "run_times": {"relaxation_and_ground_state": ["The learned potential PET-MAD, first guess at the structure, which DFT may not use (7 atoms): 15 s on 4 vCPUs (AMD EPYC).", "Our DFT code, r²SCAN single point, 8 runs (7 atoms): from 14 s (72 k-points, spin-polarised) to 39 s (240 k-points, spin-polarised, light settings) on 4 vCPUs (Intel Xeon), summing to 3.2 min.", "Our DFT code, r²SCAN single point, 5 runs: from 11 s (7 atoms, 672 k-points) to 40 s (14 atoms, 144 k-points, spin-polarised, light settings) on 16 vCPUs (Intel Xeon), summing to 1.9 min.", "Our DFT code, r²SCAN relaxation, 2 runs (7 atoms): 17 s (288 k-points, 6 steps) and 18 s (672 k-points, 5 steps) on 16 vCPUs (Intel Xeon).", "Our DFT code, r²SCAN single point with band energies (7 atoms, 300 k-points, bands at 424 k-points): 16 s on 16 vCPUs (Intel Xeon).", "Our DFT code, r²SCAN single point with density of states (7 atoms, 147 k-points, 1,176-point k-mesh for the density of states): 15 s on 16 vCPUs (Intel Xeon).", "Our DFT code, r²SCAN+SOC single point with density of states (7 atoms, 147 k-points, 1,176-point k-mesh for the density of states): 41 s on 16 vCPUs (Intel Xeon).", "Together these used 73 vCPU-minutes."]}}